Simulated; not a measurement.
{"formula": "U3As4", "space_group": "I-43d", "property": "relaxed structure and formation energy", "method": {"name": "r²SCAN", "program": "dft", "known_error": "On compounds of Pa to Cm in our tests, with or without rVV10, it missed over 50 measured formation enthalpies by 0.07 to 0.08 eV per atom and 147 volumes by 2.2% on average."}, "notes": ["A learned potential took the relaxation's first steps, and DFT finished it. No distortion of lower symmetry was looked for, except any that an order of spins or orbitals brings, so the crystal may be unstable against one.", "The values with spin–orbit coupling rest on a further run, with no atom moved and the spins started along c. All the others leave it out. With Pa to Cm we haven't tested the coupling's effect on the formation energy against measurement, and it can differ much between functionals and between programs.", "The hull is built from a list of measured and predicted phases of these elements, in the same method. Most of those were relaxed by a learned potential and then loosely by DFT, which in a few left the potential's cell as it was.", "In our tests the cohesive energies of Th to Cm missed by up to 1 eV per atom.", "The states at the Fermi level are averaged over about 0.1 eV.", "Our list of phases has no other structure of this formula, so none was compared.", "A partly filled 5f shell has several states in r²SCAN, and a calculation can end in one that is up to 0.1 eV per atom above the lowest, with another gap and another ranking of the magnetic orders. In our tests, r²SCAN's volumes for metals with moments on uranium ran from 4% too small to 7% too large.", "The moments on uranium are the spins alone, without the orbital moment, which opposes the spin and is usually as large or larger. The real moments on uranium, and their order, may be quite different, and in many such metals they vanish.", "Uranium has no stable isotope, so this crystal is radioactive.", "DFT can miss strong correlation in the 5f bands of uranium, so the real states at the Fermi level may be quite different.", "r²SCAN can give a metal moments that are too large, or that the real one lacks, and can choose the wrong order."], "structure": {"cell": {"a": 8.608}, "sites": [["U", "12a", 0.375, 0, 0.25], ["As", "16c", 0.0792, 0.0792, 0.0792]], "relaxed_in": "r²SCAN", "before_relaxation": {"source": "a calculated one from the Materials Project", "space_group": "I-43d", "cell": {"a": 8.598}, "sites": [["U", "12a", 0.375, 0, 0.25], ["As", "16c", 0.0793, 0.0793, 0.0793]]}}, "values": {"formation_energy_eV_per_atom": -1.077, "energy_above_hull_meV_per_atom": 0, "cohesive_energy_eV_per_atom": 5.06, "band_gap_eV": 0.0, "states_at_fermi_level_per_eV_per_atom": 0.45, "unenhanced_sommerfeld_coefficient_mJ_per_K2_per_mol_of_atoms": 1.06, "density_g_per_cm3": 10.56, "volume_Å3_per_atom": 22.78, "magnetic_order": "ferromagnetic", "kind_of_order_is_decided_in_this_method": true, "net_moment_μB_per_formula_unit": 6.0, "formation_energy_with_spin_orbit_eV_per_atom": -1.097, "band_gap_with_spin_orbit_eV": 0.0, "states_at_fermi_level_with_spin_orbit_per_eV_per_atom": 0.6, "dimensions_of_bonding": 3, "is_polar": false, "nearest_neighbours_Å": {"U–As": 2.94}, "neighbours": {"U": "8 As (4 at 2.94 and 4 at 3.02 Å)", "As": "6 U (3 at 2.94 and 3 at 3.02 Å)"}, "lowest_mixture_of_other_formulas": [{"formula": "UAs", "space_group": "R-3m", "share_of_atoms": 0.571, "formation_energy_eV_per_atom": -1.202, "structure_is_from": "the Materials Project"}, {"formula": "UAs2", "space_group": "P4/nmm", "share_of_atoms": 0.429, "formation_energy_eV_per_atom": -0.887, "structure_is_from": "the Materials Project"}], "energy_above_that_mixture_meV_per_atom": -10}, "measured": ["The measured magnetic order is ferromagnetic, at low temperature (quoted by Maurya et al., arXiv:1802.09160, 2018).", "The measured net moment is 5.55 μB per formula unit, at 4 K, from the magnetisation, on a single crystal (Wiśniewski and Henkie, Materials Science-Poland, 2007). In U the orbital moment opposes the spin and is often the larger, so the measured moment can't be compared with a calculated spin, and any nearness of the two is chance.", "The measured ordered moment of its U atoms is 1.82 μB, by neutron diffraction (quoted by Wiśniewski and Henkie, Materials Science-Poland, 2007). In U the orbital moment opposes the spin and is often the larger, so the measured moment can't be compared with a calculated spin, and any nearness of the two is chance.", "The measured Curie temperature is 198 K (quoted by Maurya et al., arXiv:1802.09160, 2018).", "The measured Sommerfeld coefficient is 249 mJ/K² per mole of formula units (quoted by Maurya et al., arXiv:1802.09160, 2018).", "A real order can be non-collinear, or repeat over a longer distance than any of the few arrangements that are calculated.", "A measured moment includes the orbital part, which a calculation without spin–orbit coupling leaves out.", "An ordered moment that is measured by neutrons includes the orbital part, and in an antiferromagnet is lowered by zero-point fluctuations of the spins, while a calculated one is the spin within a sphere.", "Measured: Sommerfeld coefficient 35.6 mJ/(K² mol of atoms).", "Measured: band gap 0 eV (Th3P4 type, metallic, no gap).", "Measured: formation enthalpy -720 kJ/mol (298 K).", "Measured: saturation moment per atom 0.733 μB (Th3P4 type)."], "notes_on_the_results": {"notes": ["Through its 8 As, U shares faces with 8 U, edges with 4 U, and corners with 8 U.", "The formation energy is relative to α-U and black As (not its usual form).", "The relaxed crystal is itself among the listed phases, one from the Materials Project, and the Materials Project or the COD lists a sample in its space group."]}, "run_times": {"relaxation_and_ground_state": ["r²SCAN single point, 6 runs (14 atoms): from 26 s (5×5×5 k-mesh, light settings) to 4.2 min (5×5×5 k-mesh, spin-polarised, light settings) on 4 vCPUs (AMD EPYC), summing to 13 min.", "r²SCAN single point, 6 runs (spin-polarised): from 81 s (14 atoms, 7×7×7 k-mesh) to 8.1 min (28 atoms, 54 k-points, light settings) on 16 vCPUs (AMD EPYC), summing to 25 min.", "r²SCAN relaxation, 2 runs (14 atoms, 5×5×5 k-mesh, spin-polarised): 2.0 min (6 steps) and 4.6 min (5 steps) on 16 vCPUs (AMD EPYC).", "r²SCAN single point with band energies, 3 runs (14 atoms, 7×7×7 k-mesh, spin-polarised): from 1.7 min to 1.9 min (both of those: bands at 47 k-points) on 16 vCPUs (AMD EPYC), summing to 5.2 min.", "r²SCAN single point with density of states (14 atoms, 4×4×4 k-mesh, 8×8×8 k-mesh for the density of states, spin-polarised): 55 s on 16 vCPUs (AMD EPYC).", "r²SCAN+SOC single point with density of states (14 atoms, 4×4×4 k-mesh, 8×8×8 k-mesh for the density of states): 21 min on 16 vCPUs (AMD EPYC).", "Together these used 16 vCPU-hours."]}}